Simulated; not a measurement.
{"material": "amorphous Hf₀.₆Zr₀.₄O₂ on SiGe", "family": "amorphous insulators on silicon, germanium and other cubic channels", "design": {"channel": "SiGe", "host": "Hf", "guest": "Zr", "share": 0.4, "nitrogen": 0}, "what": "one periodic stack of amorphous Hf₀.₆Zr₀.₄O₂ and SiGe(001), with two interfaces", "formula": "Hf24Zr16Ge44O96Si44", "method": "A stack is periodic, with two abrupt interfaces on SiGe(001), and has no native oxide, interlayer, hydrogen or fixed charge. The insulator has just enough extra anions to take the electrons of the faces' cut bonds. The channel is an unstrained, ordered cell of eight atoms, and not a random alloy. The insulator was melted and quenched between the faces by the learned potential PET-MAD, with every mass set to 25 u, under restraints that keep the channel whole, its back bonds free of anions, the anions apart and the film unpolarised. Then r²SCAN relaxed it for up to about eight steps at one k-point, with the channel's inner planes held, and lined up the two sides by the potentials at their atoms. The insulator's edges are medians over 6 cells of the glass alone, which PET-MAD quenched and r²SCAN relaxed. They are from PBE0 with 1/ε∞ of exact exchange, in one snapshot of PET-MAD's zero-point and 300 K vibrations. The channel's edges are HSE06's at r²SCAN's lattice, with the valence edge raised as spin–orbit coupling raises r²SCAN's. The code is our DFT code, but for the channel's lattice and spin–orbit shift and the glass's ε∞, which are VASP's.", "check_against_measurements": {"summary": "This method failed its check, against internal photoemission from one group on 12 channels and photoemission from seven groups on silicon. Between channels, a change in the insulator's conduction edge over the channel's valence edge was 0.68 eV off (root mean square), where 0.5 was allowed and predicting no change gives 0.70. A change of insulator was 0.69 eV off for electrons, against 0.64, and 0.87 for holes, against 0.92. Without silica, both were about twice as far off as predicting no change. Against internal photoemission, the conduction edges of insulators other than silica lay 0.5 eV too low on silicon, on average, and 0.5 eV too high on germanium. Barriers for holes were 0.7 eV too high on average, and Al₂O₃'s and HfO₂'s on silicon 0.9 to 2.3 eV too high. Nine of the alloy channels weren't compared, SiGe among them. The channel's gap, which the barrier for electrons subtracts, is unchecked, as are the density, the permittivity and the bonds.", "properties": {}}, "caveats": ["The potential feels no long-range field, and it sets where the ions near the interface end up, and so the interface's dipole. Melting eight pairs again in r²SCAN moved their mean barriers by up to 0.7 eV, and the standard errors leave that out.", "A stack has a gap if r²SCAN gives it over 0.3 eV at its one k-point. The others are averaged in, and the mean is unsound if they are the majority.", "By our own rule, a cell is partly crystallised if its cations' strongest Bragg peak is over half a perfect crystal's. Glassy ones have 0.15 to 0.4 of it, and some lie between.", "The hybrid's gaps of these glasses can miss those of real films by about 2 eV either way. Silica's is 9.9 eV against a measured 8.9 (Afanas'ev and Stesmans, 2000)."], "this_stack": {"electron_barrier_ev": 2.108, "hole_barrier_ev": 2.808, "r2scan_gap_at_one_k_point_ev": 0.06}, "mean_of_all_stacks": {"electron_barrier_ev": 1.803, "hole_barrier_ev": 3.114, "percent_with_a_gap": 90.0}, "partly_crystallised": false, "strongest_bragg_peak_of_the_cations": 0.256, "mean_atom_of_the_channel_faces": {"bonds_to_insulator_anions": 2.0, "bonds_to_insulator_cations": 0.0, "bonds_along_the_face": 0.0, "share_with_under_four_bonds": 0.062}, "largest_force_left_ev_angstrom": 0.18, "quench_ps": 13.8, "structure_from_learned_potential": {"lattice_angstrom": [[11.106, 0.0, 0.0], [0.0, 11.106, 0.0], [0.0, 0.0, 31.05]], "sites_fractional": [["Si", 0.0293, 0.0185, 0.4437], ["Ge", 0.2418, 0.236, 0.4496], ["Si", 0.0176, 0.5304, 0.4479], ["Ge", 0.2367, 0.7458, 0.4555], ["Si", 0.517, 0.0149, 0.4433], ["Ge", 0.7337, 0.2374, 0.453], ["Si", 0.5261, 0.5416, 0.453], ["Ge", 0.7613, 0.7326, 0.4465], ["Si", 0.1215, 0.3795, 0.4065], ["Ge", 0.3781, 0.126, 0.4009], ["Si", 0.1266, 0.8706, 0.4016], ["Ge", 0.3798, 0.6356, 0.4057], ["Si", 0.6157, 0.3823, 0.4083], ["Ge", 0.8815, 0.1301, 0.4046], ["Si", 0.6303, 0.8725, 0.4043], ["Ge", 0.8887, 0.6237, 0.3968], ["Si", 0.0046, 0.2546, 0.3593], ["Ge", 0.2481, 0.9996, 0.3577], ["Si", 0.0064, 0.7542, 0.3555], ["Ge", 0.2514, 0.5022, 0.3609], ["Si", 0.5054, 0.254, 0.3592], ["Ge", 0.7509, 0.003, 0.3595], ["Si", 0.5057, 0.7516, 0.3587], ["Ge", 0.745, 0.4972, 0.3593], ["Si", 0.1223, 0.125, 0.313], ["Ge", 0.3778, 0.375, 0.313], ["Si", 0.1223, 0.625, 0.313], ["Ge", 0.3778, 0.875, 0.313], ["Si", 0.6223, 0.125, 0.313], ["Ge", 0.8778, 0.375, 0.313], ["Si", 0.6223, 0.625, 0.313], ["Ge", 0.8778, 0.875, 0.313], ["Si", 0.0027, 0.0, 0.2683], ["Ge", 0.2472, 0.25, 0.2683], ["Si", 0.0027, 0.5, 0.2683], ["Ge", 0.2472, 0.75, 0.2683], ["Si", 0.5027, 0.0, 0.2683], ["Ge", 0.7472, 0.25, 0.2683], ["Si", 0.5027, 0.5, 0.2683], ["Ge", 0.7472, 0.75, 0.2683], ["Si", 0.1223, 0.375, 0.2236], ["Ge", 0.3778, 0.125, 0.2236], ["Si", 0.1223, 0.875, 0.2236], ["Ge", 0.3778, 0.625, 0.2236], ["Si", 0.6223, 0.375, 0.2236], ["Ge", 0.8778, 0.125, 0.2236], ["Si", 0.6223, 0.875, 0.2236], ["Ge", 0.8778, 0.625, 0.2236], ["Si", 0.0027, 0.25, 0.1788], ["Ge", 0.2472, 0.0, 0.1788], ["Si", 0.0027, 0.75, 0.1788], ["Ge", 0.2472, 0.5, 0.1788], ["Si", 0.5027, 0.25, 0.1788], ["Ge", 0.7472, 0.0, 0.1788], ["Si", 0.5027, 0.75, 0.1788], ["Ge", 0.7472, 0.5, 0.1788], ["Si", 0.1223, 0.125, 0.1341], ["Ge", 0.3778, 0.375, 0.1341], ["Si", 0.1223, 0.625, 0.1341], ["Ge", 0.3778, 0.875, 0.1341], ["Si", 0.6223, 0.125, 0.1341], ["Ge", 0.8778, 0.375, 0.1341], ["Si", 0.6223, 0.625, 0.1341], ["Ge", 0.8778, 0.875, 0.1341], ["Si", 0.0077, 0.0013, 0.0893], ["Ge", 0.2443, 0.2501, 0.0882], ["Si", 0.0054, 0.4972, 0.0865], ["Ge", 0.2439, 0.7533, 0.0888], ["Si", 0.5017, 0.0002, 0.0862], ["Ge", 0.7506, 0.2503, 0.0855], ["Si", 0.5034, 0.5003, 0.0897], ["Ge", 0.7488, 0.7469, 0.0891], ["Si", 0.1194, 0.3657, 0.0385], ["Ge", 0.3799, 0.1372, 0.0418], ["Si", 0.1204, 0.8795, 0.0417], ["Ge", 0.3943, 0.6455, 0.0477], ["Si", 0.6201, 0.3796, 0.0416], ["Ge", 0.8987, 0.1288, 0.0416], ["Si", 0.6175, 0.8605, 0.0427], ["Ge", 0.8913, 0.6362, 0.0435], ["Si", 0.0419, 0.2139, 0.9864], ["Ge", 0.2497, 0.0083, 0.9967], ["Si", 0.9775, 0.7858, 0.9939], ["Ge", 0.2585, 0.509, 0.0071], ["Si", 0.4704, 0.2897, 0.9954], ["Ge", 0.7686, 0.9837, 0.0075], ["Si", 0.5725, 0.7438, 0.9782], ["Ge", 0.7507, 0.5193, 0.0018], ["Hf", 0.0031, 0.8932, 0.8215], ["Zr", 0.6516, 0.7579, 0.6659], ["O", 0.2348, 0.4241, 0.7089], ["O", 0.2358, 0.463, 0.7943], ["O", 0.5463, 0.7092, 0.7194], ["O", 0.3831, 0.4079, 0.9803], ["Hf", 0.364, 0.7133, 0.738], ["Hf", 0.127, 0.4199, 0.8448], ["O", 0.3692, 0.7245, 0.8048], ["Hf", 0.1224, 0.6685, 0.9003], ["Hf", 0.366, 0.194, 0.8336], ["O", 0.9629, 0.8586, 0.7529], ["Zr", 0.3234, 0.896, 0.8228], ["Hf", 0.5265, 0.6006, 0.559], ["O", 0.3509, 0.0813, 0.6945], ["O", 0.964, 0.9375, 0.5783], ["O", 0.1749, 0.6778, 0.7521], ["O", 0.7437, 0.3929, 0.7297], ["O", 0.4235, 0.5458, 0.7578], ["Zr", 0.8398, 0.6183, 0.8286], ["O", 0.2515, 0.2173, 0.7691], ["O", 0.513, 0.6898, 0.6256], ["Zr", 0.6262, 0.5488, 0.7438], ["Zr", 0.6234, 0.0917, 0.5321], ["Hf", 0.4154, 0.0696, 0.6327], ["O", 0.5708, 0.1705, 0.6458], ["O", 0.7375, 0.2799, 0.8039], ["O", 0.7345, 0.1231, 0.5867], ["Hf", 0.8121, 0.9824, 0.7484], ["O", 0.6144, 0.1186, 0.459], ["Zr", 0.3925, 0.5348, 0.9239], ["Zr", 0.1085, 0.5011, 0.7426], ["O", 0.7262, 0.7346, 0.8517], ["O", 0.7307, 0.2798, 0.8983], ["O", 0.1343, 0.114, 0.4589], ["O", 0.9743, 0.9688, 0.4882], ["O", 0.9972, 0.4659, 0.7996], ["O", 0.9975, 0.2751, 0.8503], ["O", 0.7458, 0.2357, 0.5094], ["Hf", 0.0256, 0.9935, 0.6396], ["O", 0.2287, 0.2833, 0.8682], ["Zr", 0.3711, 0.3615, 0.7443], ["O", 0.4467, 0.6628, 0.8824], ["O", 0.0281, 0.8049, 0.6494], ["O", 0.7229, 0.9468, 0.5203], ["O", 0.4689, 0.5276, 0.4999], ["Hf", 0.8833, 0.381, 0.9059], ["Hf", 0.6348, 0.1398, 0.9167], ["O", 0.3961, 0.0541, 0.7926], ["O", 0.3142, 0.273, 0.4972], ["O", 0.6894, 0.6912, 0.5555], ["O", 0.01, 0.6112, 0.6954], ["Hf", 0.2385, 0.0514, 0.7432], ["O", 0.3984, 0.7413, 0.5535], ["O", 0.7864, 0.4695, 0.8599], ["O", 0.3214, 0.9337, 0.9546], ["Hf", 0.3738, 0.9157, 0.5433], ["O", 0.4383, 0.3512, 0.8079], ["O", 0.0792, 0.1344, 0.6047], ["O", 0.5209, 0.4206, 0.7042], ["O", 0.8312, 0.9302, 0.812], ["O", 0.5948, 0.5193, 0.8094], ["O", 0.2199, 0.9891, 0.5324], ["O", 0.5788, 0.8464, 0.9411], ["O", 0.8819, 0.0587, 0.6629], ["Zr", 0.8218, 0.5558, 0.5354], ["O", 0.2724, 0.7431, 0.6822], ["O", 0.6942, 0.1039, 0.7133], ["O", 0.3619, 0.8941, 0.7471], ["O", 0.7867, 0.6138, 0.7694], ["Hf", 0.9015, 0.2933, 0.783], ["O", 0.7566, 0.8779, 0.6981], ["O", 0.9727, 0.3754, 0.7253], ["O", 0.162, 0.9418, 0.792], ["Hf", 0.6618, 0.8957, 0.8402], ["O", 0.7039, 0.0117, 0.8819], ["O", 0.0361, 0.7387, 0.9494], ["O", 0.9881, 0.4546, 0.6337], ["O", 0.5429, 0.9457, 0.6711], ["O", 0.2208, 0.5678, 0.9534], ["Hf", 0.082, 0.7889, 0.7123], ["O", 0.6644, 0.4715, 0.5514], ["Hf", 0.8618, 0.4616, 0.6826], ["Zr", 0.8101, 0.8348, 0.5556], ["Hf", 0.037, 0.631, 0.6246], ["Hf", 0.6292, 0.2802, 0.6958], ["O", 0.1964, 0.6442, 0.6023], ["Hf", 0.4114, 0.8241, 0.9149], ["Zr", 0.5164, 0.0291, 0.7335], ["O", 0.4997, 0.2126, 0.7372], ["O", 0.4707, 0.9728, 0.4906], ["Zr", 0.7107, 0.3122, 0.5798], ["O", 0.9996, 0.2547, 0.9372], ["O", 0.2636, 0.0601, 0.8645], ["O", 0.8413, 0.7324, 0.496], ["O", 0.6609, 0.6286, 0.973], ["O", 0.9254, 0.4917, 0.485], ["O", 0.9201, 0.128, 0.7628], ["O", 0.5021, 0.0118, 0.5747], ["Hf", 0.1143, 0.1442, 0.8897], ["O", 0.336, 0.1979, 0.602], ["O", 0.7117, 0.0826, 0.9693], ["Zr", 0.0403, 0.3133, 0.5836], ["O", 0.8705, 0.8784, 0.9811], ["O", 0.1249, 0.6226, 0.4588], ["O", 0.9213, 0.6603, 0.5764], ["O", 0.4374, 0.6871, 0.9637], ["O", 0.481, 0.4364, 0.8825], ["O", 0.7399, 0.6014, 0.68], ["Zr", 0.3617, 0.3281, 0.5593], ["Zr", 0.6243, 0.3566, 0.8446], ["O", 0.477, 0.9033, 0.8602], ["O", 0.5278, 0.1922, 0.8616], ["O", 0.5018, 0.2214, 0.9518], ["O", 0.1872, 0.3873, 0.5687], ["O", 0.6328, 0.9534, 0.7765], ["O", 0.0203, 0.5086, 0.8893], ["O", 0.5448, 0.2555, 0.5536], ["O", 0.3201, 0.9131, 0.6107], ["O", 0.749, 0.3482, 0.6459], ["O", 0.6531, 0.615, 0.46], ["O", 0.8733, 0.3939, 0.5654], ["O", 0.4305, 0.475, 0.5865], ["O", 0.1235, 0.9745, 0.6982], ["O", 0.0039, 0.7251, 0.8473], ["Hf", 0.7087, 0.0303, 0.6468], ["O", 0.0201, 0.013, 0.868], ["Zr", 0.4088, 0.5478, 0.8263], ["O", 0.7248, 0.8686, 0.6148], ["Hf", 0.0577, 0.0533, 0.5385], ["O", 0.1449, 0.1158, 0.9646], ["O", 0.0193, 0.2217, 0.5297], ["Hf", 0.3372, 0.7364, 0.6219], ["O", 0.2532, 0.5417, 0.8732], ["O", 0.2401, 0.7999, 0.8791], ["O", 0.8325, 0.4505, 0.9596]]}, "structure_after_r2scan": {"lattice_angstrom": [[11.106, 0.0, 0.0], [0.0, 11.106, 0.0], [0.0, 0.0, 31.05]], "sites_fractional": [["Si", 0.0251, 0.014, 0.4428], ["Ge", 0.2347, 0.2318, 0.4489], ["Si", 0.0138, 0.5295, 0.4487], ["Ge", 0.2301, 0.744, 0.4606], ["Si", 0.5063, 0.0094, 0.4426], ["Ge", 0.7247, 0.2281, 0.4536], ["Si", 0.5176, 0.5393, 0.4528], ["Ge", 0.7509, 0.7296, 0.4468], ["Si", 0.1187, 0.3788, 0.407], ["Ge", 0.372, 0.1243, 0.4001], ["Si", 0.1272, 0.8653, 0.4019], ["Ge", 0.3711, 0.638, 0.4059], ["Si", 0.6121, 0.3789, 0.4086], ["Ge", 0.8761, 0.1276, 0.4042], ["Si", 0.6237, 0.8698, 0.4041], ["Ge", 0.8846, 0.6251, 0.3978], ["Si", 0.002, 0.2536, 0.3598], ["Ge", 0.2441, 0.996, 0.3573], ["Si", 0.0046, 0.753, 0.356], ["Ge", 0.2491, 0.5009, 0.361], ["Si", 0.5027, 0.2515, 0.3592], ["Ge", 0.7473, 0.9997, 0.3594], ["Si", 0.5014, 0.7476, 0.3588], ["Ge", 0.7436, 0.4955, 0.3598], ["Si", 0.1223, 0.125, 0.313], ["Ge", 0.3778, 0.375, 0.313], ["Si", 0.1223, 0.625, 0.313], ["Ge", 0.3778, 0.875, 0.313], ["Si", 0.6223, 0.125, 0.313], ["Ge", 0.8778, 0.375, 0.313], ["Si", 0.6223, 0.625, 0.313], ["Ge", 0.8778, 0.875, 0.313], ["Si", 0.0027, 0.0, 0.2683], ["Ge", 0.2472, 0.25, 0.2683], ["Si", 0.0027, 0.5, 0.2683], ["Ge", 0.2472, 0.75, 0.2683], ["Si", 0.5027, 0.0, 0.2683], ["Ge", 0.7472, 0.25, 0.2683], ["Si", 0.5027, 0.5, 0.2683], ["Ge", 0.7472, 0.75, 0.2683], ["Si", 0.1223, 0.375, 0.2236], ["Ge", 0.3778, 0.125, 0.2236], ["Si", 0.1223, 0.875, 0.2236], ["Ge", 0.3778, 0.625, 0.2236], ["Si", 0.6223, 0.375, 0.2236], ["Ge", 0.8778, 0.125, 0.2236], ["Si", 0.6223, 0.875, 0.2236], ["Ge", 0.8778, 0.625, 0.2236], ["Si", 0.0027, 0.25, 0.1788], ["Ge", 0.2472, 0.0, 0.1788], ["Si", 0.0027, 0.75, 0.1788], ["Ge", 0.2472, 0.5, 0.1788], ["Si", 0.5027, 0.25, 0.1788], ["Ge", 0.7472, 0.0, 0.1788], ["Si", 0.5027, 0.75, 0.1788], ["Ge", 0.7472, 0.5, 0.1788], ["Si", 0.1223, 0.125, 0.1341], ["Ge", 0.3778, 0.375, 0.1341], ["Si", 0.1223, 0.625, 0.1341], ["Ge", 0.3778, 0.875, 0.1341], ["Si", 0.6223, 0.125, 0.1341], ["Ge", 0.8778, 0.375, 0.1341], ["Si", 0.6223, 0.625, 0.1341], ["Ge", 0.8778, 0.875, 0.1341], ["Si", 0.0081, 0.999, 0.0904], ["Ge", 0.2461, 0.2479, 0.0894], ["Si", 0.0037, 0.4973, 0.0875], ["Ge", 0.2448, 0.7519, 0.0895], ["Si", 0.5017, 0.9991, 0.0868], ["Ge", 0.7503, 0.25, 0.0869], ["Si", 0.5037, 0.4993, 0.0902], ["Ge", 0.7483, 0.7471, 0.0896], ["Si", 0.1184, 0.3624, 0.0412], ["Ge", 0.3787, 0.1332, 0.0424], ["Si", 0.12, 0.875, 0.0427], ["Ge", 0.3893, 0.6388, 0.0476], ["Si", 0.6193, 0.3771, 0.0425], ["Ge", 0.8941, 0.1247, 0.0444], ["Si", 0.6151, 0.8587, 0.0431], ["Ge", 0.8883, 0.6337, 0.0438], ["Si", 0.036, 0.2111, 0.9923], ["Ge", 0.2464, 0.0044, 0.9988], ["Si", 0.9774, 0.7817, 0.9955], ["Ge", 0.2563, 0.5007, 0.0089], ["Si", 0.4699, 0.2859, 0.9975], ["Ge", 0.7689, 0.9788, 0.0095], ["Si", 0.5605, 0.7408, 0.9799], ["Ge", 0.7453, 0.5184, 0.0034], ["Hf", 0.9845, 0.8987, 0.821], ["Zr", 0.6291, 0.7527, 0.6673], ["O", 0.2227, 0.4461, 0.7069], ["O", 0.2135, 0.4571, 0.7938], ["O", 0.5291, 0.7036, 0.7231], ["O", 0.3826, 0.4028, 0.9822], ["Hf", 0.3429, 0.7097, 0.74], ["Hf", 0.1102, 0.4101, 0.8453], ["O", 0.3411, 0.719, 0.8065], ["Hf", 0.1065, 0.6708, 0.8973], ["Hf", 0.3642, 0.1894, 0.8418], ["O", 0.9441, 0.8597, 0.7529], ["Zr", 0.3067, 0.8997, 0.8221], ["Hf", 0.5102, 0.5915, 0.5588], ["O", 0.3307, 0.0608, 0.6926], ["O", 0.9411, 0.9352, 0.5779], ["O", 0.1508, 0.6765, 0.7526], ["O", 0.7299, 0.3724, 0.7257], ["O", 0.4035, 0.5421, 0.7589], ["Zr", 0.8296, 0.6094, 0.8305], ["O", 0.2081, 0.2261, 0.751], ["O", 0.4928, 0.6801, 0.6287], ["Zr", 0.6037, 0.5418, 0.7447], ["Zr", 0.6031, 0.0792, 0.5314], ["Hf", 0.3916, 0.0574, 0.6305], ["O", 0.5445, 0.1595, 0.6442], ["O", 0.7132, 0.2882, 0.8043], ["O", 0.7129, 0.1146, 0.587], ["Hf", 0.7927, 0.9853, 0.746], ["O", 0.6031, 0.1122, 0.4596], ["Zr", 0.3764, 0.5298, 0.9243], ["Zr", 0.0888, 0.4994, 0.7407], ["O", 0.7183, 0.7363, 0.8462], ["O", 0.7269, 0.2755, 0.9007], ["O", 0.1291, 0.1092, 0.458], ["O", 0.9641, 0.9654, 0.4865], ["O", 0.9779, 0.4349, 0.798], ["O", 0.9929, 0.2728, 0.8649], ["O", 0.7359, 0.2218, 0.5104], ["Hf", 0.002, 0.9913, 0.6391], ["O", 0.2198, 0.2796, 0.8703], ["Zr", 0.3452, 0.3559, 0.7435], ["O", 0.4302, 0.6566, 0.8829], ["O", 0.0089, 0.8042, 0.6477], ["O", 0.704, 0.9358, 0.5211], ["O", 0.4534, 0.5306, 0.499], ["Hf", 0.8772, 0.376, 0.908], ["Hf", 0.6351, 0.1335, 0.9193], ["O", 0.3639, 0.0704, 0.7919], ["O", 0.3033, 0.2648, 0.4975], ["O", 0.6724, 0.6804, 0.5581], ["O", 0.9914, 0.6136, 0.6933], ["Hf", 0.2125, 0.0546, 0.7405], ["O", 0.3828, 0.7315, 0.5559], ["O", 0.766, 0.473, 0.8659], ["O", 0.3148, 0.9314, 0.9555], ["Hf", 0.3521, 0.9029, 0.5406], ["O", 0.4086, 0.3373, 0.8067], ["O", 0.0527, 0.1348, 0.6049], ["O", 0.5061, 0.4197, 0.7059], ["O", 0.8156, 0.9466, 0.8111], ["O", 0.5707, 0.514, 0.8113], ["O", 0.2005, 0.9848, 0.5345], ["O", 0.5658, 0.844, 0.9427], ["O", 0.8579, 0.0483, 0.6651], ["Zr", 0.8061, 0.5504, 0.5328], ["O", 0.255, 0.7496, 0.6841], ["O", 0.669, 0.1024, 0.7111], ["O", 0.3526, 0.8902, 0.752], ["O", 0.7744, 0.5805, 0.7723], ["Hf", 0.8602, 0.3062, 0.7689], ["O", 0.7332, 0.8708, 0.7001], ["O", 0.9557, 0.3819, 0.7173], ["O", 0.1433, 0.946, 0.7921], ["Hf", 0.6501, 0.898, 0.838], ["O", 0.6916, 0.0011, 0.8839], ["O", 0.0335, 0.7326, 0.9507], ["O", 0.968, 0.4547, 0.6306], ["O", 0.5239, 0.9362, 0.6704], ["O", 0.2116, 0.5533, 0.9555], ["Hf", 0.0613, 0.7863, 0.7111], ["O", 0.6483, 0.4625, 0.5459], ["Hf", 0.8371, 0.4571, 0.6763], ["Zr", 0.792, 0.8252, 0.5571], ["Hf", 0.0194, 0.6306, 0.6235], ["Hf", 0.6018, 0.274, 0.691], ["O", 0.1813, 0.6361, 0.6041], ["Hf", 0.4014, 0.8215, 0.9142], ["Zr", 0.4931, 0.0259, 0.7318], ["O", 0.4702, 0.209, 0.7318], ["O", 0.4543, 0.9664, 0.4894], ["Zr", 0.6948, 0.3049, 0.5746], ["O", 0.9886, 0.2538, 0.945], ["O", 0.2555, 0.0556, 0.868], ["O", 0.8262, 0.7283, 0.4973], ["O", 0.6529, 0.6283, 0.9757], ["O", 0.9185, 0.4886, 0.4848], ["O", 0.892, 0.1379, 0.7575], ["O", 0.4794, 0.9997, 0.5729], ["Hf", 0.103, 0.1428, 0.8943], ["O", 0.3141, 0.1908, 0.6025], ["O", 0.7164, 0.079, 0.9708], ["Zr", 0.0254, 0.3115, 0.581], ["O", 0.8717, 0.8758, 0.9831], ["O", 0.1178, 0.6216, 0.464], ["O", 0.904, 0.6564, 0.5753], ["O", 0.4271, 0.6824, 0.9639], ["O", 0.4563, 0.425, 0.882], ["O", 0.7169, 0.5945, 0.6823], ["Zr", 0.3464, 0.3187, 0.5592], ["Zr", 0.616, 0.3601, 0.849], ["O", 0.4642, 0.8993, 0.8583], ["O", 0.5258, 0.1888, 0.8657], ["O", 0.5019, 0.2148, 0.9546], ["O", 0.1748, 0.3838, 0.5682], ["O", 0.6131, 0.9595, 0.7762], ["O", 0.9991, 0.5138, 0.8851], ["O", 0.5275, 0.2442, 0.5519], ["O", 0.2971, 0.904, 0.6092], ["O", 0.7222, 0.3449, 0.6416], ["O", 0.646, 0.6093, 0.4613], ["O", 0.857, 0.3898, 0.5634], ["O", 0.4244, 0.4609, 0.5871], ["O", 0.0988, 0.9733, 0.6971], ["O", 0.9896, 0.7303, 0.847], ["Hf", 0.6863, 0.023, 0.6455], ["O", 0.012, 0.0128, 0.8692], ["Zr", 0.3858, 0.5418, 0.826], ["O", 0.706, 0.8591, 0.6161], ["Hf", 0.0379, 0.0485, 0.5381], ["O", 0.1379, 0.1133, 0.97], ["O", 0.0081, 0.2181, 0.5277], ["Hf", 0.3198, 0.7307, 0.6232], ["O", 0.232, 0.5383, 0.8734], ["O", 0.2283, 0.7989, 0.8807], ["O", 0.8281, 0.45, 0.9617]]}, "definitions": "The barrier for holes is the channel's valence edge less the insulator's, and that for electrons is the insulator's conduction edge less the channel's. By our own rule, the glass's valence edge passes over one filled level for every 20 anions, which in oxides usually puts it 0.2 to 0.7 eV under the highest, and with nitrogen can put it further. Its conduction edge passes over up to as many empty levels that are spread over fewer than ten atoms.", "run_times": ["r²SCAN and HSE06 on the channel's crystal in our DFT code (8 atoms): 40 s on 16 vCPUs (AMD EPYC).", "melt, quench and vibrations of the glass with PET-MAD, 6 runs (99 atoms): 1,323 to 3,395 s each on 4 vCPUs (AMD EPYC, Intel Xeon).", "r²SCAN relaxation of the glass in our DFT code, 6 runs (99 atoms): 97 to 280 s each on 16 vCPUs (AMD EPYC, Intel Xeon).", "levels of the glass in our DFT code, once with HSE06 and twice with dielectric-dependent PBE0, 6 runs (99 atoms): 339 to 911 s each on 16 vCPUs (AMD EPYC, Intel Xeon).", "melt and quench of the insulator on the channel with PET-MAD, 10 runs (224 atoms): 705 to 1,333 s each on 16 vCPUs (AMD EPYC, Intel Xeon).", "r²SCAN relaxation of the stack in our DFT code, 10 runs (224 atoms): 188 to 501 s each on 16 vCPUs (AMD EPYC, Intel Xeon)."]}